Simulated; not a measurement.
{"formula": "V3Pd2Pt3", "space_group": "Immm", "property": "altermagnetism and spin splitting", "method": {"name": "r²SCAN", "program": "dft", "known_error": "Its classing of a given order agreed with a second analysis for all 137 antiferromagnets in our tests, so it is as sure as the calculated order and structure."}, "notes": ["The values leave out spin–orbit coupling.", "The remaining notes are on the crystal's structure and ground state.", "r²SCAN can give a metal moments that are too large, or that the real one lacks, and can choose the wrong order.", "r²SCAN's large moments on V made several metals' volumes over 5% too large in our tests."], "caution": "The crystal's structure or ground state is in some doubt; see the notes after the results.", "structure": {"cell": {"a": 3.792, "b": 3.898, "c": 15.797}, "sites": [["V", "2a", 0, 0, 0], ["V", "4j", 0.5, 0, 0.3717], ["Pd", "4i", 0, 0, 0.2527], ["Pt", "2c", 0.5, 0.5, 0], ["Pt", "4j", 0.5, 0, 0.1202]], "relaxed_in": "r²SCAN", "starting_structure": "a calculated one from the Alexandria database"}, "values": {"is_altermagnet": false, "largest_spin_moment_within_a_sphere_μB": 1.7}, "ground_state": {"method": "r²SCAN", "program": "dft", "energy_above_hull_meV_per_atom": 57, "magnetic_order": "antiferromagnetic"}, "notes_on_the_results": {"notes": ["In the calculated order, spins are opposed in half of the V1–V2 pairs at 2.81 Å and in all of the V1–V1 pairs at 3.79 Å. An element's sites are numbered as they come in the structure. The real crystal's pattern can be another.", "It isn't an altermagnet, since a translation takes one spin's atoms to the other's, which makes the two spins' bands the same at every k-point. None of the orders that were searched is one.", "The remaining notes are on the crystal's structure and ground state.", "In its magnetic order, a distortion strains the crystal by up to 0.3% and shifts atoms by up to 0.03 Å, which is averaged out in the structure that is given."]}}